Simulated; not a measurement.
{"formula": "TiB", "space_group": "Pnma", "property": "vacancy", "of": {"defect": "Ti vacancy", "charge": 0}, "method": {"name": "r²SCAN supercell, relaxed in a fixed cell", "program": "dft", "known_error": "In 25 pure metals the vacancy's energy was 0.3 eV from the measured one on average and up to 1.1 eV off; no alloy or metallic compound was checked, and of magnetic compounds only two oxides, whose O vacancies were 0.3 and 0.9 eV too high."}, "notes": ["It is in a supercell of 96 atoms that repeats every 11.0 Å.", "In the compound the chemical potential of Ti is at most its element's, and wherever it is lower, the vacancy costs less by as much."], "structure": {"cell": {"a": 6.102, "b": 3.048, "c": 4.558}, "sites": [["Ti", "4c", 0.1776, 0.25, 0.1226], ["B", "4c", 0.03, 0.25, 0.5995]], "relaxed_in": "r²SCAN", "starting_structure": "a measured one from the Crystallography Open Database"}, "values": {"formation_energy_with_its_atom_put_in_its_element_eV": 5.08, "the_same_with_no_atom_moved_eV": 5.33, "element_as": "ω-Ti (space group P6/mmm, lower in r²SCAN than its usual form)", "change_of_net_moment_muB": 0.0}, "ground_state": {"method": "r²SCAN", "program": "dft", "energy_above_hull_meV_per_atom": 0, "magnetic_order": "none"}, "notes_on_the_results": {"notes": ["Relaxing moves the nearest atoms: 7 B by between 0.04 Å inwards and 0.09 Å outwards.", "A learned potential (PET-OMat) gave DFT its first guess, and found no other low minimum by pushing the atoms around this vacancy."]}, "run_times": {"this_property": ["The learned potential PET-OMat, relaxations of a supercell with a vacancy (95 atoms, 1 defect position): 30 s on 16 vCPUs (Intel Xeon).", "r²SCAN relaxation in a fixed cell, 2 runs (3×3×3 k-mesh): 4.6 min (96 atoms, 4 steps) and 6.0 min (95 atoms, 5 steps) on 16 vCPUs (AMD EPYC).", "r²SCAN single point, 5 runs: from 4 s (8 atoms, 2,304 k-points) to 14 min (95 atoms, 3×3×3 k-mesh, spin-polarised) on 16 vCPUs (AMD EPYC), summing to 39 min.", "r²SCAN single point (8 atoms, 324 k-points): 3 s on 4 vCPUs (AMD EPYC).", "Together these used 13 vCPU-hours.", "Its runs, timed or not, include those on the perfect crystal, but not any shared ones behind its element's energy."]}}